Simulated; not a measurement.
{"series": "Mo adatoms on monolayer WSe₂, under strain", "what_changes": "the biaxial strain", "about": "These values are gathered from the members' own records, and the series may have further members that aren't given here. A pair of members is compared in the methods that have both. The methods disagree on it if two put it in opposite orders, each by more than any stated margin, and it's otherwise too close to tell if one is within that margin. Signs are counted likewise. A percentage is null where the mean size is within the margin. Agreement between methods doesn't show that they're right.", "quantities": [{"quantity": "barrier for hopping, in the easiest direction, in eV", "methods_and_checks": ["Plane-wave PAW in the DFT code. Sites and paths were searched on a learned potential that was corrected to each member's first method, and were converged in every semilocal one, while any hybrid's values are single points. A barrier for hopping is the highest saddle on the lowest route that was found from the adatom's lowest site to a copy of it, less that site's energy. On flat faces, mostly of metals, r²SCAN+rVV10's barriers have a median error of 26% against 87 measurements, which misses our mark of 20%. Only 9 of them weren't on metals."], "members": [{"member": "no strain", "note": "Its own record lists a doubt.", "r²SCAN+rVV10": 0.066, "HSE06": 0.028}, {"member": "1.5% of biaxial tension", "note": "Its own record lists a doubt.", "r²SCAN+rVV10": 0.079, "HSE06": 0.035}]}, {"quantity": "adsorption energy, in eV", "methods_and_checks": ["Plane-wave PAW in the DFT code. Sites and paths were searched on a learned potential that was corrected to each member's first method, and were converged in every semilocal one, while any hybrid's values are single points. An adsorption energy is from the clean slab and the free atom, and is negative where the atom binds. Against 26 measured adsorption energies of metal atoms, nearly all on metals, r²SCAN+rVV10's median error is 26% (0.53 eV; always guessing the measured median gives 15%), and it binds too strongly in 21. That misses our mark of 10%."], "members": [{"member": "no strain", "note": "Its own record lists a doubt.", "r²SCAN+rVV10": -0.725, "HSE06+D3(BJ)": -1.01}, {"member": "1.5% of biaxial tension", "note": "Its own record lists a doubt.", "r²SCAN+rVV10": -0.749, "HSE06+D3(BJ)": -1.026}, {"member": "3% of biaxial tension", "note": "Its own record lists a doubt, and the adatom is only metastable on the surface. A rearranged structure has an adsorption energy of -1.86 eV in r²SCAN+rVV10.", "r²SCAN+rVV10": -0.967, "rev-vdW-DF2": -1.922, "PBEsol": -2.142, "HSE06+D3(BJ)": -1.075}]}]}